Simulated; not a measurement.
{"formula": "Ge3SeS2", "space_group": "P2_1/m", "property": "infrared spectrum", "method": {"name": "r²SCAN+rVV10, from the harmonic vibrations at Γ and the Born charges, with the response to a field in r²SCAN", "program": "dft", "known_error": "In our tests of r²SCAN on 200 measured infrared and Raman lines of 41 crystals, half of the frequencies were within 1.6% and nine in ten within 7%, soft ones worst, but no intensity was compared with a measurement."}, "notes": ["By symmetry, the optical modes are 12Ag + 6Bg, seen in Raman spectra alone; and 5Au + 10Bu, seen in infrared spectra alone.", "Only a few kinds of bond are examined in naming a mode's motion, so it may also stretch others.", "The lines are at their harmonic, transverse frequencies. Stability away from Γ wasn't calculated. Intensities are areas, averaged over directions and for a mole of the formula as it's written. A relative one has the largest as 100, and is null where symmetry forbids the line. Brackets give the direction of the field that is absorbed. Only the main shares of the kinetic energy are given."], "caution": "Some of these results are doubtful; see the notes after them.", "structure": {"cell": {"a": 5.785, "b": 3.664, "c": 12.435, "beta": 98.87}, "sites": [["Ge", "2e", 0.1215, 0.25, 0.1519], ["Ge", "2e", 0.255, 0.25, 0.4931], ["Ge", "2e", 0.3393, 0.25, 0.8312], ["Se", "2e", 0.5227, 0.25, 0.2841], ["S", "2e", 0.7333, 0.25, 0.9491], ["S", "2e", 0.9478, 0.25, 0.6117]], "relaxed_in": "r²SCAN+rVV10", "starting_structure": "a calculated one from the Alexandria database"}, "values": {"infrared_active_lines": 15, "strongest_line_cm-1": 224, "its_intensity_km_per_mol": 666, "total_intensity_km_per_mol": 3107, "highest_polar_longitudinal_frequency_cm-1": 317, "lines": [{"frequency_cm-1": 39, "symmetry": "Bu (⊥ b)", "relative_intensity": 0, "raman_active": false, "kinetic_energy": "Ge 78%, S 21%"}, {"frequency_cm-1": 41, "symmetry": "Ag", "relative_intensity": null, "raman_active": true, "kinetic_energy": "Ge 64%, Se 31%"}, {"frequency_cm-1": 51, "symmetry": "Au (∥ b)", "relative_intensity": 0, "raman_active": false, "kinetic_energy": "Ge 76%, S 19%"}, {"frequency_cm-1": 52, "symmetry": "Bg", "relative_intensity": null, "raman_active": true, "kinetic_energy": "Ge 62%, Se 31%"}, {"frequency_cm-1": 57, "symmetry": "Bu (⊥ b)", "relative_intensity": 4, "raman_active": false, "kinetic_energy": "Ge 74%"}, {"frequency_cm-1": 57, "symmetry": "Ag", "relative_intensity": null, "raman_active": true, "kinetic_energy": "Ge 79%, S 18%"}, {"frequency_cm-1": 63, "symmetry": "Ag", "relative_intensity": null, "raman_active": true, "kinetic_energy": "Ge 57%, Se 35%"}, {"frequency_cm-1": 65, "symmetry": "Bu (⊥ b)", "relative_intensity": 0, "raman_active": false, "kinetic_energy": "Ge 65%, S 23%"}, {"frequency_cm-1": 74, "symmetry": "Ag", "relative_intensity": null, "raman_active": true, "kinetic_energy": "Ge 85%"}, {"frequency_cm-1": 86, "symmetry": "Bg", "relative_intensity": null, "raman_active": true, "kinetic_energy": "Ge 79%"}, {"frequency_cm-1": 87, "symmetry": "Au (∥ b)", "relative_intensity": 0, "raman_active": false, "kinetic_energy": "Ge 73%, Se 19%"}, {"frequency_cm-1": 98, "symmetry": "Bg", "relative_intensity": null, "raman_active": true, "kinetic_energy": "Ge 89%"}, {"frequency_cm-1": 131, "symmetry": "Ag", "relative_intensity": null, "raman_active": true, "kinetic_energy": "Ge 77%"}, {"frequency_cm-1": 136, "symmetry": "Bu (⊥ b)", "relative_intensity": 24, "raman_active": false, "kinetic_energy": "Ge 56%, Se 37%"}, {"frequency_cm-1": 150, "symmetry": "Bu (⊥ b)", "relative_intensity": 63, "raman_active": false, "kinetic_energy": "Ge 52%, Se 42%", "motion": "stretches Ge–Se"}, {"frequency_cm-1": 155, "symmetry": "Ag", "relative_intensity": null, "raman_active": true, "kinetic_energy": "Ge 79%, S 18%"}, {"frequency_cm-1": 159, "symmetry": "Ag", "relative_intensity": null, "raman_active": true, "kinetic_energy": "Se 65%, Ge 30%", "motion": "stretches Ge–Se"}, {"frequency_cm-1": 174, "symmetry": "Au (∥ b)", "relative_intensity": 60, "raman_active": false, "kinetic_energy": "Se 50%, Ge 48%", "motion": "stretches Ge–Se"}, {"frequency_cm-1": 176, "symmetry": "Bg", "relative_intensity": null, "raman_active": true, "kinetic_energy": "Se 56%, Ge 44%", "motion": "stretches Ge–Se"}, {"frequency_cm-1": 203, "symmetry": "Bu (⊥ b)", "relative_intensity": 44, "raman_active": false, "kinetic_energy": "S 77%, Ge 15%", "motion": "stretches Ge–S"}, {"frequency_cm-1": 206, "symmetry": "Au (∥ b)", "relative_intensity": 95, "raman_active": false, "kinetic_energy": "S 77%, Ge 20%", "motion": "stretches Ge–S"}, {"frequency_cm-1": 215, "symmetry": "Au (∥ b)", "relative_intensity": 21, "raman_active": false, "kinetic_energy": "S 77%, Ge 23%", "motion": "stretches Ge–S"}, {"frequency_cm-1": 222, "symmetry": "Bg", "relative_intensity": null, "raman_active": true, "kinetic_energy": "S 85%, Ge 15%", "motion": "stretches Ge–S"}, {"frequency_cm-1": 224, "symmetry": "Bu (⊥ b)", "relative_intensity": 100, "raman_active": false, "kinetic_energy": "S 42%, Ge 40%, Se 19%", "motion": "stretches Ge–S and Ge–Se"}, {"frequency_cm-1": 227, "symmetry": "Bg", "relative_intensity": null, "raman_active": true, "kinetic_energy": "S 89%", "motion": "stretches Ge–S"}, {"frequency_cm-1": 235, "symmetry": "Ag", "relative_intensity": null, "raman_active": true, "kinetic_energy": "S 41%, Ge 34%, Se 24%", "motion": "stretches Ge–Se and Ge–S"}, {"frequency_cm-1": 237, "symmetry": "Ag", "relative_intensity": null, "raman_active": true, "kinetic_energy": "S 87%", "motion": "stretches Ge–S"}, {"frequency_cm-1": 242, "symmetry": "Bu (⊥ b)", "relative_intensity": 14, "raman_active": false, "kinetic_energy": "S 40%, Ge 37%, Se 23%", "motion": "stretches Ge–S and Ge–Se"}, {"frequency_cm-1": 245, "symmetry": "Ag", "relative_intensity": null, "raman_active": true, "kinetic_energy": "S 50%, Ge 28%, Se 23%"}, {"frequency_cm-1": 290, "symmetry": "Bu (⊥ b)", "relative_intensity": 25, "raman_active": false, "kinetic_energy": "S 68%, Ge 31%", "motion": "stretches Ge–S"}, {"frequency_cm-1": 299, "symmetry": "Ag", "relative_intensity": null, "raman_active": true, "kinetic_energy": "S 70%, Ge 29%", "motion": "stretches Ge–S"}, {"frequency_cm-1": 303, "symmetry": "Ag", "relative_intensity": null, "raman_active": true, "kinetic_energy": "S 75%, Ge 25%", "motion": "stretches Ge–S"}, {"frequency_cm-1": 308, "symmetry": "Bu (⊥ b)", "relative_intensity": 15, "raman_active": false, "kinetic_energy": "S 69%, Ge 31%", "motion": "stretches Ge–S"}]}, "ground_state": {"method": "r²SCAN+rVV10", "program": "dft", "energy_above_hull_meV_per_atom": 64, "magnetic_order": "none"}, "notes_on_the_results": {"notes": ["The second strongest line, at 206 cm⁻¹, is 95% as strong as the strongest, so a small error could make them change places.", "The Born charges, as means over directions and each element's atoms, are 2.94 for Ge, −2.78 for Se and −3.02 for S. A line's dipole needn't follow from the mean Born charges, since their principal values run from 2.09 to 3.80 for Ge and from −3.81 to −2.22 for S.", "The remaining notes are on the crystal's structure and ground state.", "At its size, the gap in r²SCAN+rVV10 is typically 20 to 40% too narrow, by our tests, and can be under half the real one."]}, "run_times": {"this_property": ["r²SCAN+rVV10 finite-difference Γ-point phonons with their ground state (12 atoms, 100 k-points): 2.3 min on 16 vCPUs (AMD EPYC).", "r²SCAN DFPT permittivity and Born charges with their ground state (12 atoms, 100 k-points, further k-points of its own for the field's response): 72 s on 16 vCPUs (AMD EPYC).", "Together these used 56 vCPU-minutes."]}}